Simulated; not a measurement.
{"formula": "La6FeCoIn2", "space_group": "I4mm", "property": "surface energy and work function", "of": {"face": "(1 0 1)", "terminations": ["La3In, with Fe at 1.39 Å beneath it as cut", "Co, with La3In at 1.52 Å and Fe at 3.16 Å beneath it as cut"]}, "method": {"name": "r²SCAN on a slab", "program": "dft", "known_error": "In our r²SCAN tests, work functions were 0.2 eV too low on average and up to 0.7 (37 faces of 16 crystals), and five elements' mean surface energies within 21% of measurement; compounds' are untested."}, "notes": ["The slab has no spin, so any moment that Co would take up at the face is left out.", "The surface stress is rough: in our test on one face of a metal, it went from 0.8 to 1.9 N/m with the mesh and the thickness.", "The slab's two sides differ, so its energy and stress are their means, and any pair of numbers is in the order of the terminations.", "The slab is bare and stoichiometric. A learned potential (PET-OMat) chose its cut and starting positions, from which r²SCAN relaxed it, with its middle held. A reconstruction may have been missed, and no other thickness was tried.", "The remaining notes are on the crystal's structure and ground state.", "r²SCAN puts the magnetic metals Cr, Fe and Co too low in energy beside many of their compounds, so one that has been made can seem unstable, most of all where that element is among its competing phases."], "structure": {"cell": {"a": 7.485, "c": 10.526}, "sites": [["La", "2a", 0, 0, 0.006], ["La", "2a", 0, 0, 0.5], ["La", "8c", 0.2491, 0.2491, 0.2493], ["Fe", "2a", 0, 0, 0.2288], ["Co", "2a", 0, 0, 0.7468], ["In", "4b", 0, 0.5, 0.4968]], "relaxed_in": "r²SCAN", "starting_structure": "a calculated one from the Alexandria database", "slab": {"atoms": 30, "thickness_A": 18.3, "surface_cell": {"a": 7.46, "b": 7.46, "gamma": 119.8}}}, "values": {"mean_surface_energy_J_per_m2": 0.82, "work_function_eV": [2.93, 3.4], "mean_tensile_surface_stress_averaged_over_directions_N_per_m": 0.2, "outer_atoms_move_out_from_slab_middle_A": [{"In": -0.34, "La": -0.08}, {"Co": -0.31}]}, "ground_state": {"method": "r²SCAN", "program": "dft", "energy_above_hull_meV_per_atom": 121, "magnetic_order": "none"}, "notes_on_the_results": {"notes": ["The cut breaks 12.4 La–In (3.71 to 3.75 Å), 12.4 La–La (3.73 to 3.79 Å) and 6.2 La–Co (2.66 to 2.73 Å) bonds per nm², for the two new faces together.", "Another cut of this face gives 0.82 J/m², as the mean of its two sides."]}, "run_times": {"this_property": ["The learned potential PET-OMat, first guess at the structure, which DFT may not use (10 atoms): 10 s on 4 vCPUs (AMD EPYC).", "The learned potential PET-OMat, screening and relaxations of candidate slabs, 3 runs (at most 112 atoms): from 67 s (1 face) to 5.5 min (12 faces) on 16 vCPUs, summing to 7.7 min.", "r²SCAN relaxation in a fixed cell, 5 runs (30 atoms, 25 k-points, cell with vacuum): from 85 s (8 steps) to 5.4 min (7 steps) on 16 vCPUs (Intel Xeon), summing to 17 min.", "r²SCAN single point, 8 runs: from 36 s to 3.1 min (both of those: 30 atoms, 64 k-points, cell with vacuum) on 16 vCPUs, summing to 14 min.", "Together these used 10 vCPU-hours.", "These runs were for 5 cuts of its faces together."]}}